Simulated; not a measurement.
{"formula": "ZnBeS2", "space_group": "Pmc2_1", "property": "Seebeck coefficient against doping and temperature", "of": {"carriers": "holes"}, "method": {"name": "Boltzmann equation at a constant relaxation time, on HSE06's bands with spin–orbit coupling, as our own script fitted them to its levels and r²SCAN's", "program": "The DFT code and BoltzTraP2 26.3.1", "known_error": "In our only tests with gaps over 1 eV in r²SCAN, on three oxides and TiCoSb, whose gaps reach 2.2 eV, it fell short of all 14 measured coefficients, typically by a third."}, "notes": ["BoltzTraP2 interpolated the bands from 440 k-points that symmetry leaves distinct, and misses further points near the edges by about 1 meV.", "Each mass is that of one parabolic band with as many holes and the same conductivity or Seebeck coefficient.", "The values without an axis are for grains of all orientations side by side.", "While one sign of carrier conducts, the coefficient depends on how the relaxation time changes with energy, and not on its length. The second set of values has scattering in proportion to the density of states, which in doped crystals missed measurements by more, nearly always falling short, and sometimes had the wrong sign.", "Doping only moves the Fermi level in the static crystal's bands, which is crude at 10²¹ per cm³. Phonon drag and polarons are left out, and whether the crystal can be so doped or so heated isn't calculated.", "The remaining notes are on the crystal's structure and ground state.", "The gap in r²SCAN is typically 20 to 30% too narrow, by our tests."], "structure": {"cell": {"a": 3.6, "b": 6.298, "c": 5.957}, "sites": [["Zn", "2a", 0, 0.1714, 0], ["Be", "2b", 0.5, 0.34, 0.4966], ["S", "2a", 0, 0.1832, 0.3898], ["S", "2b", 0.5, 0.3544, 0.8529]], "relaxed_in": "r²SCAN", "starting_structure": "a calculated one from the Alexandria database"}, "values": {"net_doping_per_cm3": [1e+18, 1e+19, 1e+20, 1e+21], "seebeck_coefficient_microvolt_per_K": {"300 K": [475, 281, 115, 48], "600 K": [583, 386, 204, 94], "900 K": [660, 462, 274, 134]}, "seebeck_coefficient_with_scattering_by_density_of_states_microvolt_per_K": {"300 K": [414, 223, 69, 16], "600 K": [511, 314, 133, 35], "900 K": [572, 374, 186, 57]}, "seebeck_coefficient_by_axis_microvolt_per_K": {"a": {"300 K": [467, 273, 105, 40], "600 K": [564, 367, 183, 80], "900 K": [634, 437, 249, 122]}, "b": {"300 K": [497, 304, 140, 53], "600 K": [622, 425, 241, 102], "900 K": [696, 498, 306, 142]}, "c": {"300 K": [491, 296, 131, 58], "600 K": [608, 412, 229, 109], "900 K": [688, 491, 301, 148]}}, "conductivity_over_relaxation_time_1e18_per_ohm_m_s": {"300 K": [0.039, 0.38, 3.4, 25], "600 K": [0.033, 0.33, 3.1, 25], "900 K": [0.029, 0.29, 2.8, 25]}, "conductivity_over_relaxation_time_by_axis_1e18_per_ohm_m_s": {"a": {"300 K": [0.082, 0.8, 6.6, 35], "600 K": [0.062, 0.61, 5.5, 34], "900 K": [0.05, 0.5, 4.6, 34]}, "b": {"300 K": [0.018, 0.18, 1.8, 23], "600 K": [0.019, 0.19, 2.0, 23], "900 K": [0.02, 0.2, 2.1, 22]}, "c": {"300 K": [0.018, 0.18, 1.7, 18], "600 K": [0.017, 0.17, 1.7, 19], "900 K": [0.018, 0.18, 1.8, 19]}}, "fermi_level_below_the_valence_band_top_eV": {"300 K": [-0.08, -0.02, 0.07, 0.29], "600 K": [-0.22, -0.1, 0.04, 0.28], "900 K": [-0.39, -0.21, -0.02, 0.25]}, "conductivity_mass_in_electron_masses": {"300 K": [0.72, 0.73, 0.83, 1.1], "600 K": [0.86, 0.86, 0.92, 1.1], "900 K": [0.96, 0.96, 0.99, 1.1]}, "seebeck_mass_in_electron_masses": {"300 K": [0.87, 0.87, 0.92, 1.6], "600 K": [1.0, 1.0, 1.1, 1.7], "900 K": [1.2, 1.2, 1.3, 1.7]}, "highest_power_factor_over_relaxation_time_1e10_W_per_m_K2_s": {"300 K": 5.9, "600 K": 22, "900 K": 45}, "doping_at_that_power_factor_per_cm3": {"300 K": 1e+21, "600 K": 1e+21, "900 K": 1e+21}, "seebeck_coefficient_at_that_power_factor_microvolt_per_K": {"300 K": 48, "600 K": 94, "900 K": 134}, "with_a_coefficient_of_at_least_100_microvolt_per_K": {"highest_power_factor_over_relaxation_time_1e10_W_per_m_K2_s": {"300 K": 4.6, "600 K": 21}, "doping_at_that_power_factor_per_cm3": {"300 K": 7e+19, "600 K": 8e+20}, "seebeck_coefficient_at_that_power_factor_microvolt_per_K": {"300 K": 138, "600 K": 101}}, "gap_of_these_bands_eV": 4.38}, "ground_state": {"method": "r²SCAN", "program": "dft", "energy_above_hull_meV_per_atom": 26, "magnetic_order": "none"}, "notes_on_the_results": {"notes": ["The bands are r²SCAN's, corrected by a fit to HSE06's own levels at 83 k-points. Near the edges the fit misses a point that is left out of it by about 9 meV, on average.", "The bands have a gap of 4.38 eV, against a gap of 3.70 eV in r²SCAN with spin–orbit coupling.", "Within 0.3 eV of their top, the valence bands have maxima at Γ (one valley) and at Γ (one valley, 0.19 eV lower).", "The highest power factor is sought among the dopings of 10¹⁷ to 10²¹ per cm³ that give the coefficient the carriers' own sign, and leave the Fermi level within 0.5 eV of the gap. At 300, 600 and 900 K it is still rising at one of those limits. At 300 and 600 K its coefficient is under 100 μV/K in size, so the carriers' own conduction of heat would leave a poor thermoelectric."]}, "run_times": {"this_property": ["r²SCAN+SOC single point with band energies, 4 runs (8 atoms, 72 k-points): from 7 s (bands at 62 k-points) to 27 s (bands at 160 k-points) on 16 vCPUs, summing to 66 s.", "r²SCAN+SOC single point with band energies, 2 runs (8 atoms, 72 k-points): 11 s (bands at 16 k-points) and 23 s (bands at 13 k-points) on 4 vCPUs (Intel Xeon).", "Gaussian-process model of a hybrid's correction to the bands, 4 runs: 1 to 3 s each on 4 vCPUs (AMD EPYC), summing to 8 s.", "HSE06+SOC single point with band energies, 3 runs (8 atoms, 54 k-points, light settings): from 36 s to 2.1 min (both of those: bands at 20 k-points) on 16 vCPUs, summing to 4.6 min.", "BoltzTraP2, band interpolation and Boltzmann transport (8 atoms, 18 bands, 440 irreducible k-points): 6 s on 4 vCPUs (AMD EPYC).", "BoltzTraP2, band interpolation and search for valleys (8 atoms, 18 bands, 440 irreducible k-points): 4 s on 4 vCPUs (AMD EPYC).", "Together these used 95 vCPU-minutes."]}}